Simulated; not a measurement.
{"formula": "La3Co", "space_group": "Pnma", "property": "pair of antisites", "of": {"defect": "Co and La on each other's sites", "charge": 0}, "method": {"name": "r²SCAN supercell, relaxed in a fixed cell", "program": "dft", "known_error": "It wasn't checked against measurement; in our tests larger cells changed it by up to 0.52 eV, and may change it by more where the two atoms aren't neighbours or leave their sites."}, "notes": ["DFT relaxed at least one pair, and any others may have been relaxed only by a learned potential (PET-OMat).", "The remaining notes are on the crystal's structure and ground state.", "r²SCAN puts the magnetic metals Cr, Fe and Co too low in energy beside many of their compounds, so one that has been made can seem unstable, most of all where that element is among its competing phases."], "caution": "Some of these results are doubtful; see the notes after them.", "values": {"energy_to_exchange_two_nearby_atoms_eV": null}, "structure": {"cell": {"a": 7.027, "b": 10.043, "c": 6.788}, "sites": [["La", "4c", 0.0777, 0.25, 0.1294], ["La", "8d", 0.1451, 0.0681, 0.672], ["Co", "4c", 0.3658, 0.25, 0.9526]], "relaxed_in": "r²SCAN", "starting_structure": "a calculated one from the Materials Project"}, "ground_state": {"method": "r²SCAN", "program": "dft", "energy_above_hull_meV_per_atom": 29, "magnetic_order": "ferromagnetic"}, "notes_on_the_results": {"notes": ["Its energy isn't settled. No pair that was calculated stays exchanged: on relaxing, an atom goes back to its own site.", "The remaining notes are on the crystal's structure and ground state.", "DFT often gives a metal weak moments that the real one lacks, so this one's may not be real."]}, "run_times": {"this_property": ["The learned potential PET-OMat, relaxations of a supercell with an antisite pair, 2 runs (48 atoms): 39 s (2 defect positions) and 44 s (3 defect positions) on 16 vCPUs.", "r²SCAN relaxation in a fixed cell, 6 runs (48 atoms, 12 k-points, spin-polarised): from 10 min (7 steps) to 44 min (52 steps) on 16 vCPUs (AMD EPYC), summing to 2.9 h.", "r²SCAN single point, 11 runs (spin-polarised): from 2.4 min (16 atoms, 288 k-points) to 16 min (48 atoms, 12 k-points) on 16 vCPUs (AMD EPYC), summing to 84 min.", "r²SCAN single point (16 atoms, 36 k-points, spin-polarised): 71 s on 4 vCPUs (AMD EPYC).", "Together these used 70 vCPU-hours.", "Its runs, timed or not, include those on the perfect crystal."]}}